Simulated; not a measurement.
{"formula": "Cs2AgAuBr2Cl4", "space_group": "I4/mmm", "property": "effective masses", "method": {"name": "r²SCAN+rVV10 without spin–orbit coupling or phonons, as the bare bands' conductivity masses, averaged over each edge's carriers at 300 K", "program": "The DFT code and BoltzTraP2 26.3.1", "known_error": "We have no test on the edges of a gap that may lie between d levels, whose masses depend strongly on the functional."}, "notes": ["A carrier's mass is the harmonic mean over directions.", "The distance to the next band is the least at one k-point, among the states within 0.1 eV of the edge.", "Spin–orbit coupling on its heavy atoms can change the masses markedly.", "Values are capped at 50 mₑ. A heavier mass is only rough, and the interpolation's noise can make it far too light.", "Coordinates of k are in the reciprocal axes of the conventional cell.", "The remaining notes are on the crystal's structure and ground state.", "r²SCAN+rVV10 puts Cu's and Ag's filled d levels too high, so such a compound's gap is typically 1 to 2 eV too narrow, and can close."], "caution": "Some of these results are doubtful; see the notes after them.", "structure": {"cell": {"a": 7.281, "c": 11.35}, "sites": [["Cs", "4d", 0, 0.5, 0.25], ["Ag", "2a", 0, 0, 0], ["Au", "2b", 0, 0, 0.5], ["Br", "4e", 0, 0, 0.2215], ["Cl", "8h", 0.2718, 0.2718, 0]], "relaxed_in": "r²SCAN+rVV10", "starting_structure": "a calculated one from the Open Quantum Materials Database"}, "values": {"electron_mass_mₑ": 0.44, "electron_masses_by_direction_mₑ": {"in the ab plane": 0.3, "along c": "over 50"}, "electron_density_of_states_mass_mₑ": 2.5, "effective_density_of_conduction_states_at_300_K_per_cm3": 9.8e+19, "conduction_bottom_at": "near k = (0.5, 0, 0)", "distance_to_the_next_conduction_band_eV": 3.18, "hole_mass_mₑ": 0.48, "hole_masses_by_direction_mₑ": {"in the ab plane": 0.5, "along c": 0.44}, "hole_density_of_states_mass_mₑ": 1.3, "effective_density_of_valence_states_at_300_K_per_cm3": 3.8e+19, "valence_top_at": "near k = (0.28, 0, 0)", "distance_to_the_next_valence_band_eV": 0.85}, "ground_state": {"method": "r²SCAN+rVV10", "program": "dft", "energy_above_hull_meV_per_atom": 13, "magnetic_order": "none"}, "notes_on_the_results": {"notes": ["Electrons, whose edge lies at a point near k = (0.5, 0, 0): 0.30 mₑ in the ab plane and 82 along c, with a harmonic mean of 0.44. Their density-of-states mass, with all bands and valleys, is 2.47 mₑ. At the edge's own wavevector, the next band lies 3.73 eV higher. Among the states within 0.1 eV of the edge, that vertical distance falls to about 3.18 eV.", "The gap of these bands, 0.47 eV, is well under HSE06's with spin–orbit coupling, 1.03, so a light band's mass is probably too light."]}, "run_times": {"this_property": ["r²SCAN+rVV10 single point with band energies, 2 runs (10 atoms, 75 k-points): 12 s (bands at 27 k-points) and 14 s (bands at 2 k-points) on 4 vCPUs (Intel Xeon).", "r²SCAN+rVV10 single point with band energies, 5 runs (10 atoms, 75 k-points): from 12 s (bands at 253 k-points) to 29 s (bands at 320 k-points) on 16 vCPUs (Intel Xeon), summing to 96 s.", "BoltzTraP2, band interpolation and Boltzmann transport (10 atoms, 2 bands, 651 irreducible k-points): 13 s on 4 vCPUs (AMD EPYC).", "Together these used 28 vCPU-minutes."]}}